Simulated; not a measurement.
{"formula": "Bi4Ti3O12", "space_group": "Aea2", "property": "electric field gradients and quadrupole couplings", "method": {"name": "r²SCAN", "program": "dft", "known_error": "In our tests on 74 crystals, 83 quadrupole couplings of various elements lay typically 10% from the measured ones, and within 25% four times in five, though small ones can be far off."}, "notes": ["The gradients are for atoms at rest. Vzz is the tensor's principal value of largest size. A coupling is the size of eQVzz/h, for the isotope's tabulated quadrupole moment Q (Stone, IAEA, INDC(NDS)-0833, 2021, and for Bi arXiv:2503.19488). A site's number counts its element's sites in the structure's order. The gradients are calculated with harder PAW data than usual, which can change the gradients at elements other than Bi by about a tenth.", "Spin–orbit coupling is left out, which can move the gradients at and beside Bi. In our tests it moved some heavy elements' by next to nothing, and Bi's in Bi₂Se₃ by over half.", "The remaining notes are on the crystal's structure and ground state.", "With spin–orbit coupling a gap in r²SCAN is usually too narrow, so it needn't be nearer the real one than the gap without."], "caution": "Some of these results are doubtful; see the notes after them.", "structure": {"cell": {"a": 5.425, "b": 33.003, "c": 5.478}, "sites": [["Bi", "8b", 0.0006, 0.0662, 0], ["Bi", "8b", 0.023, 0.2114, 0.0219], ["Ti", "4a", 0, 0, 0.4551], ["Ti", "8b", 0.002, 0.3723, 0.9498], ["O", "8b", 0.0578, 0.1801, 0.4408], ["O", "8b", 0.0701, 0.4416, 0.9042], ["O", "8b", 0.2059, 0.3766, 0.6389], ["O", "8b", 0.2272, 0.11, 0.7009], ["O", "8b", 0.2387, 0.2501, 0.7443], ["O", "8b", 0.2454, 0.0092, 0.1687]], "relaxed_in": "r²SCAN", "starting_structure": "a calculated one from the Materials Project"}, "values": {"sites": {"Bi1": {"Vzz_1e21_V_per_m2": -24.5, "asymmetry": 0.32, "Vzz_axis": "at 27° to its shortest bond (to O)", "isotope": "209Bi", "quadrupole_coupling_size_MHz": 250, "highest_NQR_line_MHz": 41.2}, "Bi2": {"Vzz_1e21_V_per_m2": -41.3, "asymmetry": 0.44, "Vzz_axis": "at 19° to its shortest bond (to O)", "isotope": "209Bi", "quadrupole_coupling_size_MHz": 422, "highest_NQR_line_MHz": 69.1}, "Ti1": {"Vzz_1e21_V_per_m2": -2.37, "asymmetry": 0.36, "isotope": "49Ti", "quadrupole_coupling_size_MHz": 14.2, "highest_NQR_line_MHz": 3.0}, "Ti2": {"Vzz_1e21_V_per_m2": 2.41, "asymmetry": 0.81, "isotope": "49Ti", "quadrupole_coupling_size_MHz": 14.4, "highest_NQR_line_MHz": 2.87}, "O1": {"Vzz_1e21_V_per_m2": -2.45, "asymmetry": 0.56, "isotope": "17O", "quadrupole_coupling_size_MHz": 1.52, "highest_NQR_line_MHz": 0.432}, "O2": {"Vzz_1e21_V_per_m2": 2.82, "asymmetry": 0.59, "isotope": "17O", "quadrupole_coupling_size_MHz": 1.74, "highest_NQR_line_MHz": 0.494}, "O3": {"Vzz_1e21_V_per_m2": -3.07, "asymmetry": 0.18, "isotope": "17O", "quadrupole_coupling_size_MHz": 1.9, "highest_NQR_line_MHz": 0.567}, "O4": {"Vzz_1e21_V_per_m2": -2.29, "asymmetry": 0.22, "isotope": "17O", "quadrupole_coupling_size_MHz": 1.42, "highest_NQR_line_MHz": 0.422}, "O5": {"Vzz_1e21_V_per_m2": -3.19, "asymmetry": 0.81, "isotope": "17O", "quadrupole_coupling_size_MHz": 1.97, "highest_NQR_line_MHz": 0.539}, "O6": {"Vzz_1e21_V_per_m2": 1.25, "asymmetry": 0.98, "isotope": "17O", "quadrupole_coupling_size_MHz": 0.773, "highest_NQR_line_MHz": 0.205}}}, "ground_state": {"method": "r²SCAN", "program": "dft", "energy_above_hull_meV_per_atom": 0, "magnetic_order": "none"}, "notes_on_the_results": {"notes": ["By Löwdin's projections, Bi1's p orbital along the axis of Vzz holds 0.57 electrons, and the two across it 0.50 each on average; Bi2's p orbital along the axis of Vzz holds 0.61 electrons, and the two across it 0.50 each on average. These counts move charge from anions to cations, so they compare only between sites with like neighbours, and to about 0.03 electron. In our tests an imbalance of under 0.2 electron followed the gradient poorly.", "Where the asymmetry is near 1, Vzz's sign and axis say little.", "The remaining notes are on the crystal's structure and ground state.", "The ground state's band edges weren't searched for again with spin–orbit coupling, so its gap with that may be too wide.", "Without spin–orbit coupling, a wide gap in r²SCAN of an oxide of Bi is typically within about 10% of the measured edge of absorption."]}, "run_times": {"this_property": ["r²SCAN single point with electric field gradients (38 atoms, 96 k-points, 800 eV cutoff): 93 s on 16 vCPUs (AMD EPYC).", "r²SCAN single point (38 atoms, 96 k-points): 39 s on 16 vCPUs (AMD EPYC).", "Together these used 35 vCPU-minutes."]}}